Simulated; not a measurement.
{"formula": "ScCl3", "space_group": "R-3", "property": "relaxed structure and ground state", "method": {"name": "RPBE", "program": "dft", "in_general": "The crystal is relaxed with density functional theory in a plane-wave PAW code, using RPBE, a GGA functional, with spin. DFT starts from a learned potential's guess (PET-MAD or PET-OMat) where that lies near the starting structure, and from the starting structure too where the guess goes far. A few collinear magnetic orders are tried wherever a moment survives, and the relaxation keeps the starting symmetry unless such an order lowers it. All this is at 0 K, for perfectly ordered crystals, without zero-point energy, spin–orbit coupling, a Hubbard U or long-range dispersion forces."}, "caution": "Some of these results are doubtful; see the notes after them.", "structure": {"cell": {"a": 6.617, "c": 21.768}, "sites": [["Sc", "6c", 0, 0, 0.1667], ["Cl", "18f", 0, 0.3739, 0.5662]], "relaxed_in": "RPBE", "starting_structure": "a measured one from the Crystallography Open Database", "before_relaxation": {"space_group": "R-3", "cell": {"a": 6.378, "c": 17.79}, "sites": [["Sc", "6c", 0, 0, 0.1667], ["Cl", "18f", 0.001, 0.3457, 0.5791]]}}, "values": {"volume_Å3_per_atom": 34.39, "density_g_per_cm3": 1.83, "formation_energy_eV_per_atom": -2.113, "band_gap_eV": 3.94, "least_direct_gap_eV": 3.94, "magnetic_order": "none"}, "measured": ["Measured at 293 K: a = 6.378 Å and c = 17.790 Å (Acta Chemica Scandinavica, 1994; COD 1558410). The relaxed volume is 31.7% larger. In the measured cell, the relaxed fractional coordinates put every atom within 0.30 Å of its measured place."], "notes_on_the_results": {"notes": ["Relaxed ScCl₃: space group R-3, 8 atoms in the primitive cell, 34.39 Å³ per atom, 1.83 g/cm³", "Neighbours: Sc has 6 Cl at 2.53 Å [ScCl₆ octahedron, angles 82 to 97°]. Cl has 2 Sc at 2.53 Å (98° apart). The shortest Sc–Sc distance is 3.82 Å.", "The strongest bonds, judged by their lengths, form layers, and the shortest contact between those is Cl–Cl at 4.85 Å.", "Formation energy: −2.113 eV per atom, from hcp Sc (space group P6_3/mmc, ferromagnetic in RPBE, unlike the real metal) and Cl₂ molecules.", "Magnetism: no moments survive from a start with parallel spins.", "Band gap (RPBE): 3.94 eV, direct, at the zone-boundary point k = (0.5, 0, 0.5). The valence bands are as high at the zone-boundary point k = (0, 0.5, 1), to within 0.01 eV. The conduction bands are as low at a point near k = (0.5, −0.37, 0.17), to within 0.01 eV. Here k is in the reciprocal axes of the conventional cell."], "on_the_method": {"caveats": ["Its layers, chains or molecules are all but unbound in this functional, so its volume probably depends on where the relaxation stopped."]}}, "run_times": {"this_calculation": ["RPBE single point (8 atoms, 50 k-points, spin-polarised): 7 s on 4 vCPUs (AMD EPYC).", "RPBE relaxation, 2 runs (8 atoms, 50 k-points): 6 s (2 steps) and 20 s (10 steps) on 4 vCPUs (AMD EPYC).", "RPBE relaxation (8 atoms, 196 k-points, 2 steps): 5 s on 16 vCPUs (Intel Xeon).", "RPBE single point with band energies, 2 runs (8 atoms, 50 k-points): 6 s (bands at 38 k-points) and 8 s (bands at 43 k-points) on 4 vCPUs (AMD EPYC).", "Together these used 4.5 vCPU-minutes."]}}